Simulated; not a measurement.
{"formula": "ZnNiAu2O6", "space_group": "C2/c", "property": "band gap", "method": {"name": "HSE06, without phonons or spin–orbit coupling", "program": "dft", "known_error": "In our tests HSE06 and r²SCAN disagreed on which magnets are half-metals, as on Co₂MnSi and Co₂FeSi, and we have no test of one spin's gap against measurement."}, "notes": ["HSE06 exaggerates a metal's splitting of the spins, and can make a half-metal of one that really has no such gap, or no moments.", "The calculation keeps the crystal's symmetry, so it could miss a gap that needs orbitals or charges to order, or atoms to pair.", "The remaining notes are on the crystal's structure and ground state.", "r²SCAN+U can choose the wrong magnetic order, or give one to a crystal that really has none."], "caution": "The crystal's structure or ground state is in some doubt; see the notes after the results.", "structure": {"cell": {"a": 9.959, "b": 9.47, "c": 4.915, "beta": 89.96}, "sites": [["Zn", "4e", 0, 0.1064, 0.25], ["Ni", "4e", 0, 0.5954, 0.25], ["Au", "8f", 0.2484, 0.3516, 0.2349], ["O", "8f", 0.1064, 0.4446, 0.4351], ["O", "8f", 0.1131, 0.0576, 0.5565], ["O", "8f", 0.1118, 0.255, 0.9869]], "relaxed_in": "r²SCAN+U (U = 2.4 eV on Ni)", "starting_structure": "a calculated one from the Alexandria database"}, "values": {"band_gap_eV": 0.0, "gap_of_one_spin_eV": 3.15, "sizes_of_the_largest_moments_within_atomic_spheres_μB": {"Ni": 1.34, "O": 0.42}}, "ground_state": {"method": "r²SCAN+U", "program": "dft", "energy_above_hull_meV_per_atom": 163, "band_gap_eV": 0.0, "band_gap_with_spin_orbit_eV": 0.0, "magnetic_order": "ferrimagnetic"}, "notes_on_the_results": {"notes": ["It is a half-metal in HSE06: the spin of the negative moments has a gap of 3.15 eV, with the Fermi level about 0.7 eV above the gap's lower edge.", "In r²SCAN+U it is a half-metal too.", "The remaining notes are on the crystal's structure and ground state.", "The crystal comes out as a metal with its U, which suits insulators: a U favours moments, and an order of charges or orbitals that would open a gap can be missed."]}, "run_times": {"this_property": ["HSE06 single point with band energies, 2 runs (20 atoms, 64 k-points, bands at 12 k-points, spin-polarised): 1.9 to 2.3 min each on 16 vCPUs (AMD EPYC).", "PBEsol+U single point, 2 runs (20 atoms, 12 k-points, spin-polarised): 12 to 13 s each on 4 vCPUs (AMD EPYC).", "PBEsol+U search for the lowest filling of the orbitals (20 atoms, 12 k-points, spin-polarised, light settings): 13 s on 4 vCPUs (AMD EPYC).", "Together these used 71 vCPU-minutes."]}}